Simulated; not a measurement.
{"formula": "Zr4SnSi", "space_group": "P4/mcc", "property": "electric field gradients and quadrupole couplings", "method": {"name": "r²SCAN", "program": "dft", "known_error": "In our tests on 74 crystals, 83 quadrupole couplings of various elements lay typically 10% from the measured ones, and within 25% four times in five, though small ones can be far off."}, "notes": ["The gradients are for atoms at rest. Vzz is the tensor's principal value of largest size. A coupling is the size of eQVzz/h, for the isotope's tabulated quadrupole moment Q (Stone, IAEA, INDC(NDS)-0833, 2021).", "Spin–orbit coupling is left out, which can move the gradients at and beside Sn. In our tests it moved some heavy elements' by next to nothing, and Bi's in Bi₂Se₃ by over half."], "caution": "Some of these results are doubtful; see the notes after them.", "values": {"sites": {"Zr": {"Vzz_1e21_V_per_m2": 3.44, "asymmetry": 0.57, "Vzz_axis": "at right angles to c (towards a neighbouring Zr)", "isotope": "91Zr", "quadrupole_coupling_size_MHz": 14.6, "highest_NQR_line_MHz": 4.16}, "Sn": {"Vzz_1e21_V_per_m2": 17.3, "asymmetry": 0.0}, "Si": {"Vzz_1e21_V_per_m2": 5.05, "asymmetry": 0.0}}}, "structure": {"cell": {"a": 6.776, "c": 5.531}, "sites": [["Zr", "8m", 0.1662, 0.3577, 0], ["Sn", "2a", 0, 0, 0.25], ["Si", "2c", 0.5, 0.5, 0.25]], "relaxed_in": "r²SCAN", "starting_structure": "a calculated one from the Alexandria database"}, "ground_state": {"method": "r²SCAN", "program": "dft", "energy_above_hull_meV_per_atom": 63, "magnetic_order": "none"}, "notes_on_the_results": {"notes": ["At Sn and Si, a coarser mesh of k-points may change the gradient by up to a quarter, or by 0.04 × 10²¹ V/m² where it is small."]}, "run_times": {"this_property": ["r²SCAN single point with electric field gradients (12 atoms, 768 k-points): 11 s on 16 vCPUs (AMD EPYC).", "r²SCAN single point with electric field gradients (12 atoms, 360 k-points): 20 s on 4 vCPUs (AMD EPYC).", "Together these used 4.3 vCPU-minutes."]}}